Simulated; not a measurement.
{"formula": "La3AlVS7", "space_group": "P6_3", "property": "magnetocrystalline anisotropy and orbital moments", "method": {"name": "r²SCAN with spin–orbit coupling, in the projected form, by second variation, without the spins' canting", "program": "dft", "known_error": "On insulators with first-row d³ or high-spin d⁵ ions in our tests, it missed the measured anisotropy by up to 0.35 meV per magnetic atom. On eight of those in the DFT code, second variation missed by up to 0.13 meV, which was half of that crystal's measured value, and gave the wrong sign for one with a tiny anisotropy. r²SCAN has no unique form for spins that can tilt. On 60 random magnets with small cells, in the DFT code but with older PAW data and coarser k-meshes, the spin–orbit part in its multicollinear form, which we trust less, differed from the projected form's by a median of 21%, and had the other sign for 6."}, "notes": ["The anisotropy is for 0 K, and includes the dipolar energy. We haven't tested the orbital moments against measurements.", "The remaining notes are on the crystal's structure and ground state.", "r²SCAN can choose the wrong magnetic order, or give one to a crystal that really has none."], "caution": "Some of these results are doubtful; see the notes after them.", "structure": {"cell": {"a": 10.169, "c": 6.151}, "sites": [["La", "6c", 0.1444, 0.3754, 0], ["Al", "2b", "1/3", "2/3", 0.4223], ["V", "2a", 0, 0, 0.3134], ["S", "2b", "1/3", "2/3", 0.7834], ["S", "6c", 0.0896, 0.2273, 0.5657], ["S", "6c", 0.1006, 0.5795, 0.2786]], "relaxed_in": "r²SCAN", "starting_structure": "a calculated one from the Materials Project"}, "values": {"anisotropy_constant_MJ_per_m3": -0.034, "anisotropy_energy_meV_per_magnetic_atom": -0.058, "easy_plane_at_right_angles_to": "c", "direction_is_clear_of_the_known_error": false, "orbital_moments_μB": {"spins along c": {"V": -0.022}, "spins along a": {"V": -0.023}}}, "ground_state": {"method": "r²SCAN", "program": "dft", "energy_above_hull_meV_per_atom": 0, "magnetic_order": "antiferromagnetic"}, "notes_on_the_results": {"notes": ["In the calculated order, spins are opposed in all of the V–V pairs at 3.08 Å. The real crystal's pattern can be another.", "Spin–orbit coupling is added to the collinear state by second variation. In r²SCAN the spin moments within atomic spheres are V ±2.22 μB. Without spin–orbit coupling, and on a rough k-mesh, the gap is about 1.6 eV.", "The spins come out lying in the plane at right angles to c. Along c they cost 0.058 meV per magnetic atom more, so K = −0.0337 MJ/m³, to within about 0.0003 from the k-points and their smearing. In our tests on insulators semilocal functionals have missed by as much as this K, so which direction is easiest is in some doubt.", "In meV per magnetic atom, the energy along a less that along c is made of −0.0261 from spin–orbit coupling in second variation and −0.0319 from the dipolar fields between the atoms (without a sample's shape). Half the change in each element's spin–orbit energy is La −0.0046, Al +0.0000, V −0.0199, S −0.0022. That splits what two elements cause together equally between them, and would add up to the first part if second order were exact.", "Orbital moments are means over a site's atoms, projected on orthogonalised (Löwdin) atomic orbitals, in second variation, and positive where parallel to the atom's spin.", "The dipolar part is summed over the spin density of the run without spin–orbit coupling. It leaves out each atom's field on itself, taking an atom to be all the points that lie nearest to it. With touching spheres as the atoms, it would be −0.0342 meV per magnetic atom, in place of −0.0319.", "In its projected form, r²SCAN sees the spin density only along the direction that is being tested, so a tilt of the spins away from that direction has no exchange field. Symmetry lets the spins cant when they lie along some of these directions. The projected form leaves out the energy of that canting, which can exceed the whole anisotropy, and reverse its sign. Second variation in the multicollinear form, which includes canting but can also give an ion a false anisotropy, above all one of spin ½, would make the whole energy along a less that along c −0.057 meV per magnetic atom, in place of −0.058.", "The finest k-mesh has 288 points, with a smearing of 0.05 eV. The directions are compared by their free energies at that smearing. The PAW data and the cutoff, of 429 eV, are the defaults of the DFT code.", "The remaining notes are on the crystal's structure and ground state.", "Without a U, the gap in r²SCAN of a compound with moments on an open d shell can be several times too narrow."]}, "run_times": {"this_property": ["r²SCAN single point (24 atoms, 36 k-points, spin-polarised): 23 s on 8 vCPUs (Intel Xeon).", "NumPy and SciPy, dipolar sum over the spin density: 13 s on 8 vCPUs (Intel Xeon).", "r²SCAN single point with force-theorem magnetic anisotropy, continued from the converged state, 2 runs (24 atoms, 36 k-points, 288-point k-mesh for the non-self-consistent bands, spin-polarised): 3.7 to 4.1 min each on 8 vCPUs (Intel Xeon).", "Together these used 67 vCPU-minutes."]}}